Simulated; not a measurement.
{"step": "MoF6* + SiH3* → MoF5* + SiH3F*", "face": "Mo(111)", "about": "Part of a network of reactions for the thermal atomic layer deposition of Mo on itself. The slab was cut from the crystal at rev-vdW-DF2's lattice (a = 3.149 Å), and is 9.7 Å thick, with its lowest 50% of atoms held. In rev-vdW-DF2 its surface energy is 8% above that of the lowest face that was tried, (110). In rev-vdW-DF2's tests of this slab with Cl, CO and an adatom, a finer k-mesh than the energies' moved an energy of adsorption by up to 0.03 eV (1.5%), a wider cell (where the site was the same) by 0.010 eV (0.6%), and more held layers by 0.06 eV (3.7%), where the percentages are of those energies' mean size.", "method": "Plane-wave PAW DFT in our DFT code. rev-vdW-DF2 made the structures and vibrations, from starts that learned potentials proposed, and r²SCAN+rVV10, optB88-vdW and RPBE are single points on those structures. optB88-vdW is close kin to rev-vdW-DF2, so their agreement shows little, and RPBE has no dispersion, so it binds large fragments too weakly. A star marks what is adsorbed. Each fragment is alone in its cell on a clean face, where a film that grows is crowded and rough. Energies are electronic, with no zero-point energy unless they say so. The slab is Mo84, with its lowest 42 atoms held, in a cell of 1.20 nm² by 27.5 Å, with a dipole correction. Its k-mesh is 2×2 shifted for structures and 3×3 shifted for energies, which are extrapolated from a Gaussian smearing of 0.2 eV. Each energy had a search for lower electronic states. rev-vdW-DF2's also tested for a magnet, and the other methods have spin only where it found one. Reactants and products are each at their lowest found, and apart, from runs that aren't among those timed here. For a metal complex that any cycle doses, a whole silane, H2, O2, O3 and N2O, that is only among the forms in which it lands from the gas.", "search": "The learned potential PET-MAD began 36 scans and 80 guesses with the bonds half made, and refined the lowest.", "known_errors": ["Against 9 binding energies of H, O and small molecules on Ru, Rh and Ir, derived from measurements, the mean absolute error was 0.33 eV (29% of the mean size) in rev-vdW-DF2, 0.49 (43%) in r²SCAN+rVV10, 0.33 (29%) in optB88-vdW and 0.29 (25%) in RPBE. In rev-vdW-DF2, all of them were too strong. RPBE's error is mostly that of NH₃ and two alkanes, which it binds too weakly or not at all. In rev-vdW-DF2, 7 differences between them of over 0.2 eV (0.61 on average) were 25% off, and 100% had the right sign. So rev-vdW-DF2 missed our pass mark (0.2 eV and 25%, with differences under 50% off and 85% right in sign). Trends between faces are barely tested. No measured case had a halogen, a precursor or a large ligand, or was on Mo or a compound.", "In all 26 whole reactions that were checked against tabulated enthalpies (of metal halides, carbonyls and RuO₄), all four methods put the way from the gaseous precursor to the film too far uphill, by a mean 1.6 to 1.9 eV a molecule (47% to 57% of the mean size). Their spread doesn't show this error, and how it's shared among the steps is unknown.", "A random 162 steps were searched again on PET-MAD alone, about three times as hard and from another seed. In rev-vdW-DF2 its top was over 0.1 eV lower (about 14% of a typical barrier) in 24, and that much higher in 11. Only 10 of the lower ones were converged saddles that lead to the products, and those were at most 0.5 eV lower.", "As a test of the program alone, VASP made r²SCAN+rVV10 single points on the same structures for 1099 steps of smaller fragments without spin. Its barriers differed from our DFT code's by a mean 0.004 eV (0.6% of their mean size), and by at most 0.03."], "outcome": "Its barrier is unknown, which doesn't show that the step is slow. The search with the potential found no path from these reactants to these products.", "reaction_energy_eV": {"rev-vdW-DF2": -0.87, "r²SCAN+rVV10": -0.78, "optB88-vdW": -0.83, "RPBE": -0.23, "range": "0.64 eV, 94% of their mean size (0.09 eV without RPBE)", "signs": "agree"}, "notes": ["MoF6* is taken as it lands from the gas, with no full bond from its Mo to the slab. A form with one may be much lower, and may be the one in which it lands on another face."], "run_times": ["a search for a fragment's poses with the learned potential PET-MAD (91 atoms): 872 s on 16 vCPUs (Intel Xeon).", "a search for a step's saddles with the learned potential PET-MAD (95 atoms): 1,178 s on 16 vCPUs (AMD EPYC)."]}